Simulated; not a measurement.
{"formula": "Au8InSi2", "space_group": "C2/m", "property": "relaxed structure and formation energy", "method": {"name": "r²SCAN", "program": "dft", "known_error": "On alloys and other crystals with few anions or none in our tests, it missed measured formation enthalpies by 0.05 eV per atom and volumes by 1.5% on average. Its competing phases and elements may have used any of our builds. Put on one zero, their energies agreed within 0.13 meV per atom in nine of ten, but about one magnetic run in fifty ended in another state."}, "notes": ["The values with spin–orbit coupling rest on a further run, with no atom moved. All the others leave it out.", "The hull is built from a list of measured and predicted phases of these elements, in the same method. Most of those were relaxed by a learned potential and then loosely by DFT, which in a few left the potential's cell as it was.", "In our tests the cohesive energies of 22 transition metals missed by 0.4 eV per atom on average, and a compound carries its elements' errors in proportion.", "The states at the Fermi level are averaged over about 0.1 eV.", "A label such as Au1 counts that element's sites, in the structure's order.", "The formation energy is relative to fcc Au, tetragonal In and diamond Si.", "Our list of phases has no other structure of this formula, so none was compared."], "structure": {"cell": {"a": 7.832, "b": 10.749, "c": 4.84, "beta": 94.77}, "sites": [["Au", "4g", 0, 0.2635, 0], ["Au", "4i", 0.3718, 0, 0.1946], ["Au", "8j", 0.1967, 0.1316, 0.6209], ["In", "2a", 0, 0, 0], ["Si", "4h", 0, 0.3202, 0.5]], "relaxed_in": "r²SCAN", "before_relaxation": {"source": "a calculated one from the Alexandria database", "space_group": "C2/m", "cell": {"a": 7.965, "b": 10.918, "c": 4.774, "beta": 96.57}, "sites": [["Au", "4g", 0, 0.2599, 0], ["Au", "4i", 0.3635, 0, 0.1707], ["Au", "8j", 0.192, 0.1318, 0.6036], ["In", "2a", 0, 0, 0], ["Si", "4h", 0, 0.3299, 0.5]]}}, "values": {"formation_energy_eV_per_atom": -0.014, "energy_above_hull_meV_per_atom": 52, "cohesive_energy_eV_per_atom": 3.57, "band_gap_eV": 0.0, "states_at_fermi_level_per_eV_per_atom": 0.28, "unenhanced_sommerfeld_coefficient_mJ_per_K2_per_mol_of_atoms": 0.67, "density_g_per_cm3": 14.28, "volume_Å3_per_atom": 18.46, "magnetic_order": "none", "formation_energy_with_spin_orbit_eV_per_atom": -0.02, "band_gap_with_spin_orbit_eV": 0.0, "states_at_fermi_level_with_spin_orbit_per_eV_per_atom": 0.28, "dimensions_of_bonding": 3, "is_polar": false, "nearest_neighbours_Å": {"Au–Si": 2.5, "Au–In": 2.83}, "neighbours": {"Au1": "2 Si at 2.50 Å (152° apart), 1 In at 2.83 Å and 6 Au (2 at 2.87, 2 at 2.92 and 2 at 3.09 Å)", "Au2": "2 Si at 2.59 Å (97° apart), 7 Au (5 at 2.86 to 2.93 and 2 at 3.31 Å) and 1 In at 2.99 Å", "Au3": "2 Si at 2.55 and 2.58 Å, 8 Au at 2.83 to 3.56 Å and 2 In at 2.87 and 3.55 Å", "In": "12 Au (8 at 2.83 to 2.99 and 4 at 3.55 Å) [distorted cuboctahedron]", "Si": "8 Au at 2.50 to 2.59 Å"}, "shortest_distances_of_other_pairs_Å": {"Si–Si": 3.87}, "lowest_mixture_of_other_formulas": [{"formula": "Au4Si", "space_group": "I-42m", "share_of_atoms": 0.795, "formation_energy_eV_per_atom": -0.019, "structure_is_from": "OQMD"}, {"formula": "AuIn", "space_group": "Cmcm", "share_of_atoms": 0.182, "formation_energy_eV_per_atom": -0.28, "structure_is_from": "our own calculations"}, {"formula": "Si", "share_of_atoms": 0.023}], "energy_above_that_mixture_meV_per_atom": 52}, "notes_on_the_results": {"notes": ["DFT reaches this structure both by itself and after a learned potential has taken the relaxation's first steps. No distortion of lower symmetry was looked for, except any that an order of spins or orbitals brings, so the crystal may be unstable against one.", "No lower state came from starting with parallel spins."]}, "run_times": {"relaxation_and_ground_state": ["The learned potential PET-MAD, first guess at the structure, which DFT may not use (11 atoms): 9 s on 4 vCPUs (AMD EPYC).", "r²SCAN single point, 3 runs (11 atoms): from 14 s (192 k-points, light settings) to 18 s (54 k-points, spin-polarised) on 4 vCPUs (AMD EPYC), summing to 50 s.", "r²SCAN single point, 3 runs (11 atoms): from 10 s (192 k-points, spin-polarised, light settings) to 13 s (480 k-points) on 16 vCPUs (AMD EPYC), summing to 33 s.", "r²SCAN relaxation, 3 runs (11 atoms): from 9 s (72 k-points, 6 steps) to 27 s (480 k-points, 7 steps) on 16 vCPUs, summing to 61 s.", "r²SCAN single point with band energies (11 atoms, 252 k-points, bands at 318 k-points): 20 s on 16 vCPUs (AMD EPYC).", "r²SCAN single point with density of states (11 atoms, 90 k-points, 720-point k-mesh for the density of states): 13 s on 16 vCPUs (AMD EPYC).", "r²SCAN+SOC single point with density of states (11 atoms, 90 k-points, 720-point k-mesh for the density of states): 42 s on 16 vCPUs (AMD EPYC).", "Together these used 49 vCPU-minutes."]}}